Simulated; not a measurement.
{"formula": "PdThTe2", "space_group": "P3m1", "property": "effective masses", "method": {"name": "r²SCAN+rVV10 without spin–orbit coupling or phonons, as the bare bands' conductivity masses, averaged over each edge's carriers at 300 K", "program": "The DFT code and BoltzTraP2 26.3.1", "known_error": "We have no test on the bands of thorium, whose masses depend strongly on the functional."}, "notes": ["A carrier's mass is the harmonic mean over directions.", "The distance to the next band is the least at one k-point, among the states within 0.1 eV of the edge.", "In reality an actinide's 5f bands are much changed by spin–orbit coupling and by correlation, which are left out, so the figures for any edge that is made of them are only a rough guide.", "Coordinates of k are in the reciprocal axes of the conventional cell.", "The remaining notes are on the crystal's structure and ground state.", "Without spin–orbit coupling, a narrow gap in r²SCAN+rVV10 of a compound of Sb, Te, Hg or Tl can be too wide as well as too narrow."], "caution": "Some of these results are doubtful; see the notes after them.", "structure": {"cell": {"a": 4.629, "c": 6.963}, "sites": [["Pd", "1a", 0, 0, 0], ["Th", "1b", "1/3", "2/3", 0.1722], ["Te", "1a", 0, 0, 0.4145], ["Te", "1c", "2/3", "1/3", 0.8762]], "relaxed_in": "r²SCAN+rVV10", "starting_structure": "a calculated one from the Alexandria database"}, "values": {"electron_mass_mₑ": 0.77, "electron_masses_by_direction_mₑ": {"in the ab plane": 0.62, "along c": 1.6}, "electron_density_of_states_mass_mₑ": 3.4, "effective_density_of_conduction_states_at_300_K_per_cm3": 1.6e+20, "conduction_bottom_at": "near k = (0, 0.31, 0.3)", "distance_to_the_next_conduction_band_eV": 0.77, "hole_mass_mₑ": 0.9, "hole_masses_by_direction_mₑ": {"in the ab plane": 1.5, "along c": 0.5}, "hole_density_of_states_mass_mₑ": 1.2, "effective_density_of_valence_states_at_300_K_per_cm3": 3.5e+19, "valence_top_at": "Γ", "distance_to_the_next_valence_band_eV": 0.52}, "ground_state": {"method": "r²SCAN+rVV10", "program": "dft", "energy_above_hull_meV_per_atom": 45, "magnetic_order": "none"}, "notes_on_the_results": {"notes": ["HSE06 puts the conduction bottom at M, so the electrons' masses may differ from these.", "The remaining notes are on the crystal's structure and ground state.", "The crystal's relaxation began in space group Cm with 4 atoms in the primitive cell, and ended within 0.03 Å of the higher symmetry of space group P3m1."]}, "run_times": {"this_property": ["r²SCAN+rVV10 single point with band energies, 2 runs (4 atoms, 180 k-points): 15 s (bands at 1 k-point) and 31 s (bands at 115 k-points) on 4 vCPUs (Intel Xeon).", "r²SCAN+rVV10 single point with band energies, 4 runs (4 atoms, 180 k-points): from 14 s (bands at 307 k-points) to 20 s (bands at 267 k-points) on 16 vCPUs (Intel Xeon), summing to 64 s.", "BoltzTraP2, band interpolation and Boltzmann transport (4 atoms, 2 bands, 649 irreducible k-points): 8 s on 4 vCPUs (AMD EPYC).", "Together these used 21 vCPU-minutes."]}}